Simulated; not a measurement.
{"formula": "Hg3SnO2F6", "space_group": "P-3m1", "property": "effective masses", "method": {"name": "r²SCAN+rVV10 without spin–orbit coupling or phonons, as the bare bands' conductivity masses, averaged over each edge's carriers at 300 K", "program": "The DFT code and BoltzTraP2 26.3.1", "known_error": "We have no test on bands as narrow as its holes', whose masses depend strongly on the functional, and whose real carriers often hop as small polarons, while in our tests the electrons' masses of 12 semiconductors were 8% off HSE06's."}, "notes": ["A carrier's mass is the harmonic mean over directions.", "The distance to the next band is the least at one k-point, among the states within 0.1 eV of the edge.", "Spin–orbit coupling on its heavy atoms can change the masses markedly.", "The remaining notes are on the crystal's structure and ground state.", "The gap of a halide in r²SCAN+rVV10 is typically 25 to 35% too narrow, by our tests."], "values": {"electron_mass_mₑ": 0.61, "electron_masses_by_direction_mₑ": {"in the ab plane": 0.51, "along c": 0.97}, "electron_density_of_states_mass_mₑ": 0.63, "effective_density_of_conduction_states_at_300_K_per_cm3": 1.3e+19, "conduction_bottom_at": "Γ", "distance_to_the_next_conduction_band_eV": 4.02, "hole_mass_mₑ": 4.0, "hole_masses_by_direction_mₑ": {"in the ab plane": 3.4, "along c": 6.4}, "hole_density_of_states_mass_mₑ": 4.4, "effective_density_of_valence_states_at_300_K_per_cm3": 2.3e+20, "valence_top_at": "A", "distance_to_the_next_valence_band_eV": 0.13}, "structure": {"cell": {"a": 6.842, "c": 5.15}, "sites": [["Hg", "3e", 0.5, 0, 0], ["Sn", "1b", 0, 0, 0.5], ["O", "2d", "1/3", "2/3", 0.1108], ["F", "6i", 0.1367, 0.8633, 0.7186]], "relaxed_in": "r²SCAN+rVV10", "starting_structure": "a calculated one from the Alexandria database"}, "ground_state": {"method": "r²SCAN+rVV10", "program": "dft", "energy_above_hull_meV_per_atom": 0, "magnetic_order": "none"}, "notes_on_the_results": {"notes": ["The remaining notes are on the crystal's structure and ground state.", "The crystal's relaxation began in space group C2/m with 12 atoms in the primitive cell, and ended within 0.03 Å of the higher symmetry of space group P-3m1."]}, "run_times": {"this_property": ["r²SCAN+rVV10 single point with band energies, 5 runs (12 atoms, 48 k-points): from 5 s (bands at 206 k-points) to 31 s (bands at 320 k-points) on 16 vCPUs, summing to 78 s.", "BoltzTraP2, band interpolation and Boltzmann transport (12 atoms, 4 bands, 537 irreducible k-points): 7 s on 4 vCPUs (AMD EPYC).", "Together these used 21 vCPU-minutes."]}}